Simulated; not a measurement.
{"formula": "Pd2InAl", "space_group": "P4/mmm", "property": "orbital make-up of the electronic states", "method": {"name": "r²SCAN, with Löwdin's projections of the states", "program": "our DFT code", "known_error": "In our tests on 61 crystals, our DFT code and VASP agreed within 0.05 eV on a centre and 1 point on a share nine times in ten, but another choice of orbitals often changes a share by 10 to 60% of itself, and typically moves a centre by 0.1 eV, or by 0.3 for an early metal's d and 0.7 for a metal's p."}, "notes": ["Our DFT code projects the states on free atoms' orbitals, made orthogonal by Löwdin's method, and our own script averages over energy, so counts and shares are approximate.", "A shell's centre is the mean energy of the middle 80% of its filled states, over all its element's atoms, and its marks are the means around their 10% and 90% points. Its count includes its share of the bonds, so a formally empty shell has one too.", "Energies are from the Fermi level, and states are counted down to −12 eV, or −17 for In 5s, In 5p and Al 3p. A shell may have gaps between its marks, so its centre is a mean and needn't be a level. Weight in a distant band can pull a mark far out, and the centre too.", "Densities of states are of both spins, and are converged to about 5%, except beside narrow peaks and in dips. Those at the Fermi level are averaged over about 0.1 eV, so beside a steep edge they take in its tail.", "The rest of the states lies in shells that aren't named, such as most elements' outer s, or in no orbital, as between the atoms. Most metals' empty p shells aren't projected on, so their neighbours' counts and shares take in part of that weight.", "These states are calculated without spin–orbit coupling, which would split In 5p."], "values": {"filled_shells": {"Pd 4d": {"electrons_per_atom": 9.4, "centre_eV": -3.68, "lower_mark_eV": -5.5, "upper_mark_eV": -2.1}, "In 5s": {"electrons_per_atom": 1.0, "centre_eV": -6.77, "lower_mark_eV": -9.4, "upper_mark_eV": -2.1}, "In 5p": {"electrons_per_atom": 2.1, "centre_eV": -3.93, "lower_mark_eV": -8.0, "upper_mark_eV": -0.6}, "Al 3p": {"electrons_per_atom": 2.1, "centre_eV": -4.21, "lower_mark_eV": -7.7, "upper_mark_eV": -0.7}}, "states_at_the_fermi_level_per_eV_per_atom": 0.31, "mean_states_per_eV_per_atom_in_ranges_from_the_fermi_level": {"−1.5 to 0 eV": 0.37, "−0.3 to 0 eV": 0.33, "0 to 0.3 eV": 0.28, "0 to 1.5 eV": 0.22}, "shares_at_the_fermi_level_percent": {"Pd 4d": 32, "In 5p": 28, "Al 3p": 22, "In 5s": 6, "the rest": 12}, "states_at_the_fermi_level_per_eV_per_atom_of_its_element": {"Pd 4d": 0.2, "In 5s": 0.071, "In 5p": 0.34, "Al 3p": 0.27}}, "structure": {"cell": {"a": 3.065, "c": 6.74}, "sites": [["Pd", "2g", 0, 0, 0.2828], ["In", "1c", 0.5, 0.5, 0], ["Al", "1d", 0.5, 0.5, 0.5]], "relaxed_in": "r²SCAN", "starting_structure": "a calculated one from the Alexandria database"}, "ground_state": {"method": "r²SCAN", "program": "our DFT code", "energy_above_hull_meV_per_atom": 14, "magnetic_order": "none"}, "notes_on_the_results": {"notes": ["Within 1.5 eV of the Fermi level the density of states, per eV and atom and averaged over about 0.1 eV, is highest (0.56) at −0.80 eV. Within 1.5 eV of the Fermi level it is lowest (0.17) at +1.15 eV."]}, "run_times": {"this_property": ["Our DFT code, r²SCAN single point with density of states (4 atoms, 864 k-points, 4,410-point k-mesh for the density of states): 20 s on 4 vCPUs (AMD EPYC)."]}}